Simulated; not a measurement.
{"material": "amorphous Zr₆₁Hf₃₉ oxynitride with 50% N", "nominal_atomic_percent": {"Hf": 15.0, "N": 30.77, "O": 30.77, "Zr": 23.46}, "how_its_cells_were_made": "The learned potential PET-MAD-S 1.6 cooled 6 melts of about 99 atoms (starting temperature 4400 to 4500 K) at 96 to 300 K/ps, with its pressure corrected to DFT's, to 45% of their starting temperature, and then to 300 K in a few ps. VASP, in r²SCAN+rVV10 without spin, then relaxed each glass's atoms and volume at 0 K. Springs kept the hot anions from pairing. So fast a quench leaves more disorder than a real glass has, and the composition may really crystallise or unmix.", "cell": "Number 1 of 6. One cell's values scatter about the glass's.", "atoms_in_the_cell": {"Hf": 15, "N": 30, "O": 31, "Zr": 23}, "structure": {"method": "A learned potential's quench, last relaxed in r²SCAN+rVV10 by our DFT code.", "cubic_cell_side_angstrom": 10.831, "positions_angstrom": {"Hf": [[5.66, 3.48, 3.3], [3.08, 1.78, 1.7], [5.55, 0.23, 3.51], [4.21, 8.71, 8.93], [3.71, 1.54, 9.09], [3.19, 7.92, 3.51], [6.74, 10.32, 8.19], [10.69, 1.88, 2.44], [9.47, 8.46, 6.87], [3.47, 6.39, 0.24], [2.61, 2.37, 5.19], [0.43, 5.16, 7.47], [0.02, 0.41, 6.92], [2.21, 9.87, 0.92], [1.75, 4.56, 2.43]], "N": [[10.23, 1.22, 8.8], [1.6, 0.49, 5.57], [6.42, 1.9, 4.39], [4.96, 3.1, 8.51], [9.16, 2.76, 3.56], [9.66, 0.13, 3.24], [7.12, 10.0, 4.49], [9.62, 3.32, 0.79], [9.73, 10.1, 5.74], [7.66, 0.46, 9.84], [6.9, 0.25, 1.88], [2.16, 4.33, 6.52], [10.77, 9.52, 8.16], [6.83, 3.31, 1.51], [5.57, 8.6, 7.29], [4.02, 10.47, 1.65], [1.39, 2.88, 1.21], [8.19, 8.8, 8.56], [2.26, 6.08, 3.96], [7.3, 6.0, 9.7], [1.64, 6.0, 0.99], [0.24, 7.12, 6.78], [2.15, 0.73, 10.46], [4.88, 10.65, 9.1], [7.65, 6.9, 6.22], [4.45, 3.59, 5.07], [10.02, 8.06, 3.62], [7.15, 1.03, 6.98], [10.67, 8.55, 10.74], [1.53, 8.61, 2.41]], "O": [[3.91, 1.19, 6.73], [7.99, 8.57, 0.96], [4.69, 6.99, 4.68], [5.57, 8.63, 10.67], [7.61, 3.16, 9.78], [2.12, 2.9, 8.82], [4.21, 7.53, 1.82], [5.44, 5.58, 0.91], [1.86, 5.96, 8.76], [4.87, 5.52, 7.06], [10.03, 0.79, 0.64], [10.66, 5.36, 2.97], [3.76, 3.72, 2.32], [2.62, 9.01, 7.76], [4.41, 9.54, 4.53], [3.68, 4.48, 10.42], [10.12, 6.37, 9.2], [1.45, 0.43, 2.44], [2.67, 8.32, 10.34], [1.3, 2.9, 3.83], [7.35, 3.8, 6.91], [4.48, 6.67, 9.2], [9.06, 6.08, 0.95], [7.11, 4.87, 3.8], [10.1, 5.03, 5.66], [10.0, 3.87, 8.51], [1.92, 8.65, 5.04], [9.63, 1.96, 6.31], [4.67, 1.91, 0.15], [6.84, 7.74, 3.16], [3.79, 1.45, 3.65]], "Zr": [[9.66, 10.35, 9.84], [8.44, 1.07, 4.83], [9.03, 4.68, 10.12], [5.57, 10.65, 0.34], [0.5, 9.9, 3.91], [6.23, 8.23, 5.17], [5.66, 2.49, 6.52], [8.67, 7.56, 10.13], [3.63, 5.37, 5.42], [8.06, 1.73, 0.69], [6.25, 7.34, 1.31], [5.7, 3.85, 10.63], [3.45, 4.63, 8.39], [8.51, 2.19, 8.11], [0.36, 6.65, 4.7], [0.12, 7.24, 1.61], [3.11, 10.02, 6.09], [0.94, 7.91, 8.96], [0.75, 2.22, 10.17], [8.34, 9.36, 2.89], [6.33, 6.66, 7.95], [8.76, 4.34, 2.39], [8.13, 5.0, 5.56]]}}, "density": {"method": "The volume that VASP's r²SCAN+rVV10 gave after the learned potential's quench.", "known_error": "It was 4% from the measured density (root mean square) in 45 oxide glasses and dense films.", "g_per_cm3": 7.44}, "thermal_conductivity": {"method": "Calculated by the harmonic theory of Allen and Feldman, in r²SCAN+rVV10 without spin, by our plane-wave PAW DFT code. That relaxed the cell's atoms again at its volume, to 0.003 eV/Å, and found its force constants by perturbation theory, at 500 eV and Γ. They were interpolated to 4×4×4 wavevectors, with the long-ranged forces of the Born charges. A mode's diffusivity sums its couplings to the others by the heat flux, and we gave that sum's delta function a Gaussian's standard deviation of 1.2 meV, which is four spacings of the lower half of the modes. The modes have Bose–Einstein statistics, and the structure is frozen at every temperature. Anharmonicity, the long free paths of sound waves, any electrons' heat and a film's interfaces are left out.", "known_error": "It usually reads low, and it failed its check on films. For about 55 bulk oxide glasses at room temperature, it gave a median 0.8 of the measured value, and 0.65 to 1.1 for eight in ten. About a quarter of those were measured as diffusivities, which we multiplied by our own heat capacities. For 19 oxide and nitride films the median was 0.8 too, but that range was 0.5 to 1.6, and it predicted the changes between one laboratory's films no better than assuming none. In–Zn and In–Ga–Zn oxides read 0.45 to 0.75, and no oxide of Hf or Zr could be checked. Other temperatures are nearly unchecked, and the cold values can be much lower still, as Si₃N₄'s was at 100 K.", "at_300_k_w_per_m_k": 0.902, "along_x_y_and_z_at_300_k_w_per_m_k": [0.894, 0.927, 0.886], "by_temperature_w_per_m_k": {"100 K": 0.437, "150 K": 0.612, "200 K": 0.742, "250 K": 0.836, "300 K": 0.902, "400 K": 0.985, "500 K": 1.03, "600 K": 1.06}}, "dielectric_response": {"method": "Perturbation theory in r²SCAN+rVV10 by our DFT code, on a shifted 2×2×2 mesh, with the ions' part from the harmonic modes at Γ. One soft mode can dominate that part in a cell.", "known_error": "These weren't themselves checked against measurements. In 356 oxide cells both constants were a median 2% above those of a method in VASP, whose static constant erred by about 25% against measured oxides. That one was 1.6 to 1.8 times too high for five of nine films with much La or Zr, and only 0.4 to 0.6 of the four highest measured constants, those of Nb₂O₅, SrTa₂O₆, LaLuO₃ and a bismuth borate.", "electronic_dielectric_constant": 6.5, "static_dielectric_constant": 27.5, "mean_born_charges_e": {"Hf": 4.87, "N": -3.44, "O": -2.79, "Zr": 5.08}}, "notes_on_the_results": {"remarks": ["1 of the 6 melts showed Bragg peaks at first, and ended amorphous only when cooled again, faster."]}, "run_times": ["r²SCAN+rVV10 relaxation, perturbation theory with a field and Allen–Feldman sums in our DFT code (99 atoms): 699 s on 16 vCPUs (AMD EPYC)."]}